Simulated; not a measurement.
{"formula": "HfPdAg", "space_group": "P4/nmm", "property": "Bader charges", "method": {"name": "r²SCAN, with Bader's analysis of the density", "program": "our DFT code", "known_error": "In our tests on over 100 crystals, our DFT code's and VASP's mean charges of an element differed by 0.01 e in the median, and by about 0.3 e at most, in perchlorates, where our DFT code's match a calculation with all the electrons."}, "notes": ["A Bader charge is not an oxidation state: in a salt it's usually smaller, and in an alloy it also counts how the atoms share the space.", "Our own script averages the atoms' charges, and gives any maximum of the density on a bond between two like atoms of a non-metal or metalloid to those atoms.", "Electrons between the atoms, as in an electride, count as an atom's unless the density has a maximum there.", "The values leave out spin–orbit coupling."], "values": {"mean_charges_e": {"Hf": 1.74, "Pd": -1.07, "Ag": -0.66}, "mean_basin_volumes_Å3": {"Hf": 13.6, "Pd": 19.6, "Ag": 19.7}}, "structure": {"origin_choice": 2, "cell": {"a": 3.486, "c": 8.716}, "sites": [["Hf", "2c", 0.25, 0.25, 0.2324], ["Pd", "2c", 0.25, 0.25, 0.9092], ["Ag", "2c", 0.25, 0.25, 0.5806]], "relaxed_in": "r²SCAN", "starting_structure": "a calculated one from the Open Quantum Materials Database"}, "ground_state": {"method": "r²SCAN", "program": "our DFT code", "energy_above_hull_meV_per_atom": 0, "magnetic_order": "none"}, "run_times": {"this_property": ["Our DFT code, r²SCAN single point with Bader charges (6 atoms, 784 k-points): 23 s on 4 vCPUs (AMD EPYC)."]}}